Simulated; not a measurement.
{"subject": "Diffusion of one Cu adatom on one layer of pseudomorphic Mo on W(110)", "series": ["Adatoms on one layer of pseudomorphic Mo on W(110), in which the adatom changes", "Cu adatoms on W(110), with a pseudomorphic cap beneath them, in which the cap changes"], "substrate": "The cell has Mo₁₆W₄₈ and one adatom, in 10.95 × 10.95 Å at 109°, and is 22.2 Å high. It was cut from the bcc crystal (a = 3.162 Å in r²SCAN+rVV10), with close-packed rows along x, and its lowest 32 atoms are held. The added element's arrangement is a chosen model, begun on the sites that continue the metal's own stacking, and wasn't compared with others, such as mixed, clustered or misfitted ones. The clean slab was relaxed in each semilocal method, also from one random shake, which found nothing lower by over 0.02 eV. No other reconstruction was tried, whatever the real face does.", "method": {"r²SCAN+rVV10": "Plane-wave PAW in the DFT code, with a cutoff of 450 eV (the middle of a smooth one), 3 × 3 k-points centred on Γ, Gaussian smearing of 0.15 eV extrapolated to zero, and a dipole correction. Sites and saddles were run without spin, unless a test of each found a lower magnetic state. Each site and saddle is converged to 0.03 eV/Å on DFT's own forces, and each saddle's DFT curvature along its path is negative or nearly zero, unless a doubt says otherwise. Forces had an SCF tolerance of 1e-6 eV an atom, which is looser than the default. Each energy had the default, and the program's search for lower electronic states.", "PBEsol": "Converged in the same way at its own lattice constant (-0.2%), with a cutoff of 420 eV. Its points began at r²SCAN+rVV10's, and it had no search of its own for other sites or paths.", "RPBE": "Converged in the same way at its own lattice constant (+1.1%), with a cutoff of 420 eV. Its points began at r²SCAN+rVV10's, and it had no search of its own for other sites or paths.", "search": "The learned potential PET-MAD-S v1.6.0 and then PET-OMat-S v1.0.0, corrected to this case's 8 r²SCAN+rVV10 points, proposed the structures. From 6 unlike places it found 1 site and traced 2 paths between sites, and 2 exchanges with one surface atom, of which DFT followed the lowest if it came within about 0.6 eV of the hops. Every energy here is DFT's, but which sites a saddle joins, and the stability of each point in other directions, rest on that corrected potential. An exchange that DFT didn't follow can still end far below the adatom's lowest site.", "left_out": "The energies have no zero-point or thermal part, and no spin–orbit coupling. The cell is neutral, and the surface has no defects but those named."}, "known_errors": ["No measurement on a strained, capped, alloyed or partly covered metal was compared. Against 87 measured barriers on flat faces, mostly of metals, r²SCAN+rVV10's median error is 26% (0.08 eV), more often too high than too low, which misses our mark of 20%. Between cases that share an adatom or a substrate and differ by over 0.1 eV, it has the right order in 169 of 186 pairs, with a mean error of 47% of the mean difference. The measurements have errors too, and those of different laboratories sometimes differ severalfold. On the 67 that all three have, the median errors are 25% in r²SCAN+rVV10, 26% in PBEsol and 19% in RPBE.", "Against 26 measured adsorption energies of metal atoms, nearly all on metals, r²SCAN+rVV10's median error is 26% (0.53 eV; always guessing the measured median gives 15%), and it binds too strongly in 21. That misses our mark of 10%.", "A harder search from other starts, begun on another potential, was made for 24 random cases of this sort. It changed none of 31 barriers by over 0.03 eV, and 2 more had a value in only one of the searches. Rearranged structures are only met by chance, and it met one over 0.1 eV below the usual search's lowest in 1 of those cases. In one its lowest site was 1.6 eV (20%) higher.", "In 15 random cases on flat metals, two more layers with a finer k-mesh and more vacuum changed barriers by a mean of 0.01 eV (2% of their mean size) and at most 0.03 eV, and adsorption energies by a mean of 0.04 eV (1% or less of their mean size) and at most 0.14 eV. In 1 case the larger cell gave no barrier. In one more the two cells' lowest sites were unlike structures, 2.8 eV apart.", "In 11 random cases on flat metals, a wider cell changed barriers by a mean of 0.01 eV (3% of their mean size) and at most 0.07 eV, and adsorption energies by a mean of 0.04 eV (1% of their mean size) and at most 0.11 eV. In one more the two cells' lowest sites were unlike structures, 1.1 eV apart."], "meanings": "An adsorption energy is from the clean slab and the free atom, and is negative where the atom binds. A barrier for hopping is the highest saddle on the lowest route that was found from the adatom's lowest site to a copy of it, less that site's energy. A structure counts as rearranged, and not as a site, if an atom of the slab has left its place, or if the adatom lies over 2 Å below where it would touch the slab from above (by covalent radii).", "energies_eV": {"barrier for hopping, in the easiest direction": {"r²SCAN+rVV10": 0.255, "PBEsol": 0.262, "RPBE": 0.197}, "adsorption energy": {"r²SCAN+rVV10": -3.717, "PBEsol": -3.707, "RPBE": -2.902}}, "agreement_between_methods": ["The barrier for hopping spans 0.065 eV among these 3 methods, or 27% of their mean size.", "The adsorption energy spans 0.815 eV among these 3 methods, or 24% of their mean size.", "They agree on the sign of each energy that more than one of them gives."], "rates_per_second": {"about": "At 25, 100, 250 and 400 °C, for crossing one copy of that saddle from the site that its barrier counts from, by transition-state theory with no tunnelling or recrossing. Every method takes r²SCAN+rVV10's prefactors, which treat the adatom alone, on a held slab, as a quantum harmonic oscillator. The prefactors haven't been checked against measurements, and an error of 0.1 eV in a barrier changes a rate 49-fold at 25 °C and 5.6-fold at 400 °C.", "hopping, in the easiest direction": {"prefactor": "9.1e11, 9.1e11, 9.1e11, 9.1e11 (from vibrations of 0.8, 3.5 and 5.3 THz at the site, and 3.1 and 5.5 THz across the saddle)", "r²SCAN+rVV10": "4.4e7, 3.3e8, 3.2e9, 1.1e10", "PBEsol": "3.4e7, 2.6e8, 2.7e9, 9.9e9", "RPBE": "4.2e8, 2.0e9, 1.1e10, 3.0e10", "fastest_over_slowest": "13, 7.5, 4.2, 3.1"}}, "routes_in_r²SCAN+rVV10": {"barrier for hopping, in the easiest direction": "Routes of this height span the whole plane. On the corrected potential one of them has 1 move, of 2.7 Å, and advances by (-2.7, 0.0) Å."}, "sites_and_saddles_in_r²SCAN+rVV10": {"lowest site": {"place": "a long bridge (the lattice's own site)", "nearest_neighbours_A": "2 Mo at 2.50, 2 Mo at 2.89", "height_over_the_clean_slab's_outermost_atom_A": 1.89, "most_displaced_atom_of_the_slab": "Mo, by 0.05 Å", "adatom's_Bader_charge_e": -0.28, "adatom's_Hirshfeld_moment_muB": 0.0, "change_in_the_work_function_eV": -0.13, "atoms_around_the_adatom_A": "Cu 0.00 0.00 0.00; Mo 0.94 1.34 -1.90; Mo -0.95 -1.33 -1.90; Mo 1.81 -1.28 -1.85; Mo -1.81 1.28 -1.85; W -0.01 0.00 -4.03"}, "saddle of the hop": {"energy_over_the_lowest_site_eV": 0.255, "place": "a short bridge", "nearest_neighbours_A": "2 Mo at 2.48", "height_over_the_clean_slab's_outermost_atom_A": 2.02, "most_displaced_atom_of_the_slab": "Mo, by 0.06 Å", "adatom's_Bader_charge_e": -0.24, "adatom's_Hirshfeld_moment_muB": 0.0, "change_in_the_work_function_eV": -0.2, "adatom's_rough_share_of_the_motion_along_the_path": 0.99, "atoms_around_the_adatom_A": "Cu 0.00 0.00 0.00; Mo -0.49 1.34 -2.03; Mo 0.49 -1.34 -2.03; Mo -2.27 -1.27 -2.00; Mo 2.27 1.27 -2.00; Mo -3.20 1.29 -2.00; Mo 3.20 -1.29 -2.00"}}, "clean_surface": {"work_function_eV": {"r²SCAN+rVV10": 4.69, "PBEsol": 4.65, "RPBE": 4.37}, "top_layer's_d_band_centre_from_the_Fermi_level_eV": {"r²SCAN+rVV10": {"Mo": -0.21}}}, "free_atom": {"moment_muB": {"r²SCAN+rVV10": 1.0, "PBEsol": 1.0, "RPBE": 1.0}}, "run_times": ["r²SCAN+rVV10 relaxation of a bulk metal in the DFT code (1 atoms): 9 s on 8 vCPUs (AMD EPYC).", "r²SCAN+rVV10 relaxation of a clean slab (64 atoms): 373 s on 16 vCPUs (AMD EPYC).", "search for sites and paths on the learned potential PET-MAD-S v1.6.0 (65 atoms): 216 s on 8 vCPUs (Intel Xeon).", "r²SCAN+rVV10 single points that steer the search in the DFT code, 2 runs (65 atoms): 37 to 464 s each on 16 vCPUs (AMD EPYC, Intel Xeon).", "search for sites and paths on the learned potential PET-OMat-S v1.0.0, corrected to the DFT points so far, 3 runs (65 atoms): 58 to 152 s each on 8 vCPUs (AMD EPYC, Intel Xeon).", "r²SCAN+rVV10 points that settle a minimum, and its search for lower states, in the DFT code (65 atoms): 408 s on 16 vCPUs (AMD EPYC).", "r²SCAN+rVV10 points that settle a saddle, and its search for lower states, in the DFT code (65 atoms): 611 s on 16 vCPUs (AMD EPYC).", "r²SCAN+rVV10 single point of a clean slab, with the search for lower states, in the DFT code (64 atoms): 505 s on 16 vCPUs (Intel Xeon).", "r²SCAN+rVV10 states of a free atom in the DFT code (1 atoms): 31 s on 8 vCPUs (AMD EPYC).", "r²SCAN+rVV10 single points for the adatom's vibrations in the DFT code, 2 runs (65 atoms): 182 to 192 s each on 16 vCPUs (AMD EPYC).", "PBEsol relaxation of a bulk metal in the DFT code (1 atoms): 8 s on 8 vCPUs (AMD EPYC).", "PBEsol relaxation of a clean slab, 2 runs (64 atoms): 18 to 190 s each on 16 vCPUs (AMD EPYC).", "PBEsol single point of a clean slab, with the search for lower states, in the DFT code (64 atoms): 318 s on 16 vCPUs (AMD EPYC).", "PBEsol states of a free atom in the DFT code (1 atoms): 11 s on 8 vCPUs (AMD EPYC).", "PBEsol points that settle a minimum, and its search for lower states, in the DFT code (65 atoms): 285 s on 16 vCPUs (Intel Xeon).", "PBEsol points that settle a saddle, and its search for lower states, in the DFT code (65 atoms): 378 s on 16 vCPUs (Intel Xeon).", "RPBE relaxation of a bulk metal in the DFT code (1 atoms): 7 s on 8 vCPUs (AMD EPYC).", "RPBE relaxation of a clean slab, 2 runs (64 atoms): 24 to 207 s each on 16 vCPUs (AMD EPYC).", "RPBE single point of a clean slab, with the search for lower states, in the DFT code (64 atoms): 479 s on 16 vCPUs (Intel Xeon).", "RPBE states of a free atom in the DFT code (1 atoms): 11 s on 8 vCPUs (AMD EPYC).", "RPBE points that settle a minimum, and its search for lower states, in the DFT code (65 atoms): 381 s on 16 vCPUs (Intel Xeon).", "RPBE points that settle a saddle, and its search for lower states, in the DFT code (65 atoms): 589 s on 16 vCPUs (Intel Xeon)."]}